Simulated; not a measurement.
{"formula": "Ta2MoCo9", "space_group": "P4/mmm", "property": "relaxed structure and formation energy", "method": {"name": "r²SCAN", "program": "dft", "known_error": "On magnetic metals in our tests, it missed measured formation enthalpies by 0.08 eV per atom and volumes by 2% on average. Its competing phases and elements may have used any of our builds. Put on one zero, their energies agreed within 0.13 meV per atom in nine of ten, but about one magnetic run in fifty ended in another state."}, "notes": ["A learned potential took the relaxation's first steps, and DFT finished it. No distortion of lower symmetry was looked for, except any that an order of spins or orbitals brings, so the crystal may be unstable against one.", "The values with spin–orbit coupling rest on a further run, with no atom moved and the spins started along c. All the others leave it out.", "The hull is built from a list of measured and predicted phases of these elements, in the same method. Most of those were relaxed by a learned potential and then loosely by DFT, which in a few left the potential's cell as it was.", "In our tests the cohesive energies of 22 transition metals missed by 0.4 eV per atom on average, and a compound carries its elements' errors in proportion.", "The states at the Fermi level are averaged over about 0.1 eV.", "A label such as Co1 counts that element's sites, in the structure's order.", "The formation energy is relative to bcc Ta, bcc Mo and ferromagnetic fcc Co (lower in r²SCAN than its usual form).", "Our list of phases has no other structure of this formula, so none was compared.", "r²SCAN puts the magnetic metals Cr, Fe and Co too low in energy beside many of their compounds, so one that has been made can seem unstable, most of all where that element is among its competing phases. In our tests, the formation energies of CoSb, Co₂P, Zr₂Co, HfCo₂, FeGe, FeSi and Cr₃Si lay about 0.1 to 0.2 eV per atom above measured ones, but those of Pt's alloys with Cr or Fe (CrPt₃, FePt, FePt₃ and Fe₃Pt) lay about as far below.", "r²SCAN can give a metal moments that are too large, or that the real one lacks, and can choose the wrong order."], "caution": "Some of these results are doubtful; see the notes after them.", "structure": {"cell": {"a": 3.6, "c": 10.785}, "sites": [["Ta", "2g", 0, 0, 0.3325], ["Mo", "1a", 0, 0, 0], ["Co", "1c", 0.5, 0.5, 0], ["Co", "2e", 0, 0.5, 0.5], ["Co", "2h", 0.5, 0.5, 0.3307], ["Co", "4i", 0, 0.5, 0.161]], "relaxed_in": "r²SCAN", "before_relaxation": {"source": "a calculated one from the Alexandria database", "space_group": "P4/mmm", "cell": {"a": 3.622, "c": 10.872}, "sites": [["Ta", "2g", 0, 0, 0.3333], ["Mo", "1a", 0, 0, 0], ["Co", "1c", 0.5, 0.5, 0], ["Co", "2e", 0, 0.5, 0.5], ["Co", "2h", 0.5, 0.5, 0.331], ["Co", "4i", 0, 0.5, 0.1614]]}}, "values": {"formation_energy_eV_per_atom": 0.005, "energy_above_hull_meV_per_atom": 80, "cohesive_energy_eV_per_atom": 5.33, "band_gap_eV": 0.0, "states_at_fermi_level_per_eV_per_atom": 0.48, "unenhanced_sommerfeld_coefficient_mJ_per_K2_per_mol_of_atoms": 1.12, "density_g_per_cm3": 11.74, "volume_Å3_per_atom": 11.65, "magnetic_order": "ferromagnetic", "kind_of_order_is_decided_in_this_method": false, "net_moment_μB_per_formula_unit": 4.5, "formation_energy_with_spin_orbit_eV_per_atom": 0.001, "band_gap_with_spin_orbit_eV": 0.0, "states_at_fermi_level_with_spin_orbit_per_eV_per_atom": 0.48, "dimensions_of_bonding": 3, "is_polar": false, "nearest_neighbours_Å": {"Co–Co": 2.5, "Mo–Co": 2.5, "Ta–Co": 2.55}, "neighbours": {"Ta": "12 Co (8 at 2.55 and 4 at 2.58 Å) [cuboctahedron]", "Mo": "12 Co (8 at 2.50 and 4 at 2.55 Å) [cuboctahedron]", "Co1": "8 Co at 2.50 Å and 4 Mo at 2.55 Å [cuboctahedron]", "Co2": "8 Co (4 at 2.55 and 4 at 2.56 Å) and 4 Ta at 2.55 Å [cuboctahedron]", "Co3": "4 Ta at 2.55 Å and 8 Co (4 at 2.56 and 4 at 2.57 Å) [cuboctahedron]", "Co4": "2 Mo at 2.50 Å, 8 Co (2 at 2.50, 4 at 2.55 and 2 at 2.57 Å) and 2 Ta at 2.58 Å [cuboctahedron]"}, "shortest_distances_of_other_pairs_Å": {"Ta–Mo": 3.59, "Ta–Ta": 3.6, "Mo–Mo": 3.6}, "lowest_mixture_of_other_formulas": [{"formula": "Co", "share_of_atoms": 0.625}, {"formula": "TaCo", "space_group": "Pm-3m", "share_of_atoms": 0.25, "formation_energy_eV_per_atom": -0.207, "structure_is_from": "the Materials Project"}, {"formula": "TaMo2", "space_group": "I4/mmm", "share_of_atoms": 0.125, "formation_energy_eV_per_atom": -0.182, "structure_is_from": "OQMD"}], "energy_above_that_mixture_meV_per_atom": 80}, "notes_on_the_results": {"notes": ["The magnetic order is undecided, since the lowest states are too close to rank with confidence."]}, "run_times": {"relaxation_and_ground_state": ["The learned potential PET-OMat, first guess at the structure, which DFT may not use (12 atoms): 8 s on 4 vCPUs (Intel Xeon).", "r²SCAN single point, 2 runs (12 atoms, spin-polarised): 55 s (100 k-points) and 55 s (324 k-points, light settings) on 4 vCPUs (AMD EPYC).", "r²SCAN single point (24 atoms, 200 k-points, spin-polarised, light settings): 5.6 min on 32 vCPUs (AMD EPYC).", "r²SCAN single point, 3 runs (24 atoms, spin-polarised, light settings): from 14 min (192 k-points) to 23 min (200 k-points) on 16 vCPUs (AMD EPYC), summing to 51 min.", "r²SCAN relaxation, 3 runs (spin-polarised): from 17 s (12 atoms, 256 k-points, 6 steps) to 55 s (24 atoms, 144 k-points, 5 steps) on 16 vCPUs (AMD EPYC), summing to 96 s.", "r²SCAN single point, 19 runs (12 atoms, light settings): from 12 s (324 k-points) to 34 s (324 k-points, spin-polarised) on 4 vCPUs (AMD EPYC), summing to 8.7 min.", "r²SCAN single point, 11 runs (spin-polarised): from 15 s (12 atoms, 588 k-points) to 2.4 min (24 atoms, 192 k-points, light settings) on 16 vCPUs (AMD EPYC), summing to 11 min.", "r²SCAN single point, with its SCF unconverged (24 atoms, 200 k-points, spin-polarised, light settings): 4.3 min on 16 vCPUs (AMD EPYC).", "r²SCAN single point with band energies (12 atoms, 784 k-points, bands at 170 k-points, spin-polarised): 26 s on 16 vCPUs (AMD EPYC).", "r²SCAN single point with density of states (12 atoms, 128 k-points, 1,024-point k-mesh for the density of states, spin-polarised): 12 s on 16 vCPUs (AMD EPYC).", "r²SCAN+SOC single point with density of states (12 atoms, 128 k-points, 1,024-point k-mesh for the density of states): 41 s on 16 vCPUs (AMD EPYC).", "Together these used 22 vCPU-hours."]}}